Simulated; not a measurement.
{"formula": "RbAgMnCl5", "space_group": "C2/c", "property": "band gap", "method": {"name": "HSE06, without phonons or spin–orbit coupling", "program": "dft", "known_error": "We have no test on such magnets, and in our tests on 44 magnetic insulators of 3d metals HSE06 missed the measured gap by 0.7 eV on average."}, "notes": ["HSE06's band edges were sought on its k-mesh, at points where the ground state's bands lie at or near their edges, and where its own levels pointed to a narrower gap. So a place that symmetry doesn't fix is usually taken from those bands, and is only rough.", "HSE06 can hold up moments and open a false gap in a compound that is really a metal, as many with one d electron or a mixed valence are.", "Coordinates of k are in the reciprocal axes of the conventional cell.", "The remaining notes are on the crystal's structure and ground state.", "r²SCAN+U+rVV10 can choose the wrong magnetic order, or give one to a crystal that really has none."], "caution": "The crystal's structure or ground state is in some doubt; see the notes after the results.", "values": {"band_gap_eV": 1.14, "gap_type": "indirect, but nearly direct", "valence_top_at": "Γ", "conduction_bottom_at": "near k = (0.16, 0.17, −0.51)", "least_direct_gap_eV": 1.16, "least_direct_gap_at": "zone-boundary point k = (0, 0, 0.5)", "sizes_of_the_largest_moments_within_atomic_spheres_μB": {"Mn": 4.31, "Ag": 0.35, "Cl": 0.1}}, "structure": {"cell": {"a": 9.016, "b": 11.623, "c": 9.026, "beta": 110.5}, "sites": [["Rb", "4e", 0, 0.3571, 0.25], ["Ag", "4a", 0, 0, 0], ["Mn", "4e", 0, 0.7, 0.25], ["Cl", "4e", 0, 0.0709, 0.25], ["Cl", "8f", 0.1228, 0.1907, 0.6022], ["Cl", "8f", 0.1778, 0.4125, 0.95]], "relaxed_in": "r²SCAN+U+rVV10 (U = 1.7 eV on Mn)", "starting_structure": "a calculated one from the Alexandria database"}, "ground_state": {"method": "r²SCAN+U+rVV10", "program": "dft", "energy_above_hull_meV_per_atom": 77, "band_gap_eV": 0.33, "magnetic_order": "antiferromagnetic"}, "notes_on_the_results": {"notes": ["The remaining notes are on the crystal's structure and ground state.", "The crystal's relaxation moved far from the starting structure."]}, "run_times": {"this_property": ["HSE06 single point with band energies (16 atoms, 18 k-points, bands at 7 k-points, spin-polarised): 90 s on 16 vCPUs (Intel Xeon)."]}}